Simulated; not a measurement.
{"formula": "Cs2AgF6", "space_group": "I4/mmm", "property": "effective masses", "method": {"name": "r²SCAN without spin–orbit coupling or phonons, as the bare bands' conductivity masses, averaged over each edge's carriers at 300 K", "program": "The DFT code and BoltzTraP2 26.3.1"}, "notes": ["A carrier's mass is the harmonic mean over directions.", "The distance to the next band is the least at one k-point, among the states within 0.1 eV of the edge.", "The moments are held in their order, which a real crystal may have lost at 300 K. Another order, even of nearly the same energy, can halve or double a heavy mass.", "Values are capped at 50 mₑ. A heavier mass is only rough, and the interpolation's noise can make it far too light.", "The remaining notes are on the crystal's structure and ground state.", "r²SCAN can choose the wrong magnetic order, or give one to a crystal that really has none."], "caution": "Some of these results are doubtful; see the notes after them.", "structure": {"cell": {"a": 6.25, "c": 9.512}, "sites": [["Cs", "4d", 0, 0.5, 0.25], ["Ag", "2a", 0, 0, 0], ["F", "4e", 0, 0, 0.2205], ["F", "8h", 0.218, 0.218, 0]], "relaxed_in": "r²SCAN", "starting_structure": "a calculated one from the Materials Project"}, "values": {"electron_mass_mₑ": 6.2, "electron_masses_by_direction_mₑ": {"in the ab plane": 4.4, "along c": 36}, "electron_density_of_states_mass_mₑ": 4.9, "effective_density_of_conduction_states_at_300_K_per_cm3": 2.7e+20, "distance_to_the_next_conduction_band_of_its_spin_eV": 0.32, "hole_mass_mₑ": "over 50", "hole_masses_by_direction_mₑ": {"in the ab plane": "over 50", "along c": "over 50"}, "hole_density_of_states_mass_mₑ": 18, "effective_density_of_valence_states_at_300_K_per_cm3": 1.8e+21, "distance_to_the_next_valence_band_of_its_spin_eV": 0.91}, "ground_state": {"method": "r²SCAN", "program": "dft", "energy_above_hull_meV_per_atom": 0, "magnetic_order": "antiferromagnetic", "kind_of_order_is_decided_in_this_method": false}, "notes_on_the_results": {"notes": ["Holes: 53 mₑ in the ab plane and 160 along c, with a harmonic mean of 69. Their density-of-states mass, with all bands and valleys, is 17.6 mₑ. At the edge's own wavevector, the next band of its spin lies 1.32 eV lower. Among the states within 0.1 eV of the edge, that vertical distance falls to about 0.91 eV.", "The gap of these bands, 0.66 eV, is well under HSE06's, 2.16, so their edges may be other states than the real ones, or have other shapes.", "The magnetic cell is twice as large as the crystal's primitive cell. That folds the bands, so the next band can be the same one, brought from another wavevector.", "The remaining notes are on the crystal's structure and ground state.", "The starting structure has space group Fm-3m with 9 atoms in the primitive cell.", "The magnetic order is undecided, since the lowest states are too close to rank with confidence.", "Against the structure on which the magnetic orders were first compared, the change to the lowest one's structure strains the crystal by up to 5.2%.", "Without a U, the gap in r²SCAN of a compound with moments on an open d shell can be several times too narrow.", "The search for the ground state also went on from the structure and moments of another calculation of this crystal, which had ended lower than its usual starts, and whose times aren't counted here. That calculation began from its own structure, in space group I4/mmm, which may have been a measured one."], "on_the_method": {"known_error": "We have no test on magnets or on bands as narrow as its electrons' and holes', whose masses depend strongly on the functional, and whose real carriers often hop as small polarons."}}, "run_times": {"this_property": ["r²SCAN single point with band energies, 2 runs (18 atoms, 100 k-points, spin-polarised): 36 s (bands at 24 k-points) and 66 s (bands at 76 k-points) on 4 vCPUs (Intel Xeon).", "r²SCAN single point with band energies, 2 runs (18 atoms, 100 k-points, bands at 320 k-points, spin-polarised): 45 to 54 s each on 16 vCPUs (Intel Xeon).", "BoltzTraP2, band interpolation and Boltzmann transport (18 atoms, 6 bands, 72 irreducible k-points): 5 s on 4 vCPUs (AMD EPYC).", "Together these used 34 vCPU-minutes."]}}